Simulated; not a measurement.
{"formula": "Y3Co2Sn4", "space_group": "C2/m", "property": "magnetic ground state among collinear orders", "method": {"name": "r²SCAN", "program": "dft", "known_error": "On metals of V to Ni other than oxides and halides in our tests, it told rightly whether a magnet has a net moment or is an antiferromagnet in 82 of 96, made strong magnets' net moments 14% too large on average, and gave moments to 13 of 22 that have no magnetic order. Its competing phases and elements may have used any of our builds. Put on one zero, their energies agreed within 0.13 meV per atom in nine of ten, but about one magnetic run in fifty ended in another state."}, "notes": ["The moments are spins alone, and a site's is that within a sphere whose radius is about 0.4 of its atom's shortest bond.", "A label such as Y2 counts that element's sites, in the structure's order.", "The values with spin–orbit coupling rest on a further run, with no atom moved and the spins started along c. All the others leave it out.", "r²SCAN puts the magnetic metals Cr, Fe and Co too low in energy beside many of their compounds, so one that has been made can seem unstable, most of all where that element is among its competing phases.", "Plain r²SCAN's moments in the antiferromagnetic metals that we tested were about right where the measured ones are large, but 1 to 2 μB too high where those are about 2 μB or less. Plain r²SCAN also gives moments, small or large, to many metals that have no magnetic order."], "caution": "Some of these results are doubtful; see the notes after them.", "values": {"magnetic_order": "antiferromagnetic", "kind_of_order_is_decided_in_this_method": true, "net_moment_μB_per_formula_unit": 0.0, "site_moments_μB": {"Y2": [0.04, -0.04], "Co": [1.53, -1.53]}, "with_spin_orbit": {"sizes_of_spin_moments_μB": {"Co": 1.52}}, "without_it_on_the_same_k_points": {"sizes_of_spin_moments_μB": {"Co": 1.53}}, "list_of_orders": [{"order": "the ground state's order (spins opposed in half of the Co–Co pairs at 3.17 Å, all at 5.29 Å and all at 6.47 Å)", "energy_meV_per_magnetic_atom": -23}, {"order": "spins opposed in half of the Co–Co pairs at 3.17 Å, all at 5.29 Å and none at 6.47 Å", "energy_meV_per_magnetic_atom": -16.5}, {"order": "spins opposed in none of the Co–Co pairs at 3.17 Å, all at 5.29 Å and none at 6.47 Å", "energy_meV_per_magnetic_atom": -14.3}, {"order": "spins opposed in half of the Co–Co pairs at 3.17 Å, none at 5.29 Å and all at 6.47 Å", "energy_meV_per_magnetic_atom": -10.4}, {"order": "parallel spins", "energy_meV_per_magnetic_atom": 0}, {"order": "spins opposed in all of the Co–Co pairs at 3.17 Å, none at 5.29 Å and none at 6.47 Å", "energy_meV_per_magnetic_atom": 1.0}]}, "structure": {"cell": {"a": 11.203, "b": 4.472, "c": 8.591, "beta": 107.37}, "sites": [["Y", "2a", 0, 0, 0], ["Y", "4i", 0.3662, 0, 0.3157], ["Co", "4i", 0.3048, 0, 0.6234], ["Sn", "4i", 0.088, 0, 0.3917], ["Sn", "4i", 0.297, 0, 0.9197]], "relaxed_in": "r²SCAN", "starting_structure": "a calculated one from the Alexandria database"}, "ground_state": {"method": "r²SCAN", "program": "dft", "energy_above_hull_meV_per_atom": 37}, "notes_on_the_results": {"notes": ["By their coarse meshes of k-points, the list's energies can be several meV off.", "Spins are opposed in half of the Co–Co pairs at 3.07 Å. The spins form (110) layers 1.6 to 2.5 Å apart, two up and two down.", "This is the lowest state found from 13 collinear starts. The list's distances and energies, per Co, are from rougher runs with fewer k-points, on the structure relaxed from parallel spins. With the two compared states relaxed and with the full k-points, this state lies 33 meV per Co below parallel spins. The list leaves out further states, from −8.5 up.", "In its magnetic order, a distortion shifts atoms by up to 0.02 Å, which is averaged out in the structure that is given."]}}